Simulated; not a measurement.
{"material": "amorphous SiO₂/largely crystalline HfO₂ with an oxide layer of 75% Dy and 25% Y", "family": "dipole layers between amorphous silica and largely crystalline hafnia", "design": {"dopant": "Y", "codopant": "Dy", "share": 75}, "added_cations_1e14_per_cm2": {"Dy": 5.44, "Y": 1.81}, "method": "Learned potentials made this structure. NEP89 quenched the two films, and PET-MAD relaxed them, and then, with every mass set to 25 u, melted the middle of the stack at 5000 K, held it at 3200 K for 4.5 ps, cooled it to 1400 K in 9 ps and then to 100 K, and relaxed it. r²SCAN in our DFT code at 500 eV (PAW, Γ point, dipole correction) then relaxed it for up to 12 steps, towards 0.12 eV/Å. Atoms tagged 0 stayed where the potentials put them, and those tagged 2 moved as one body. The undoped stacks' and crystalline oxides' values were calculated beforehand in our DFT code, with the same PAW files. A threshold shift is the vacuum step of a blank, which is the same stack with a layer of HfO₂, less this stack's. The learned potential is poor for open 4f shells, so it melted Y in place of Dy, and only the DFT relaxation tells the two apart. There Dy is trivalent, with its 4f electrons held in the core, so their levels are left out of the gap.", "check_against_measurements": "This method missed its check: for six elements, differences between mean shifts were 0.32 V off, where 0.25 was allowed and predicting no change gives 0.44. That supports a large change's direction, and not its size. The other quantities are unchecked. Measured with Dy alone, in other stacks: about −0.25 V from a 1 nm cap, of which an unknown share reached the interface (Van Elshocht et al., Journal of Vacuum Science and Technology B 27, 209, 2009). Measured with Y alone, in other stacks: −0.14 V for 0.1 nm of its oxide, and −0.22 V for 0.7 nm (Zheng et al., IEEE Transactions on Electron Devices, 2022).", "limits": "There is no silicon channel, gate metal or fixed charge, and the layer was put at the interface by hand. The potentials have no explicit long-range electrostatics. PET-MAD's energies favour large dipoles more than r²SCAN's do, so it probably exaggerates differences between layers. The slab's free faces can set its gap. The melt's height is fixed by an assumed volume for each oxide, which the added thickness mostly repeats.", "note": "This is one small glass. Its step scatters from glass to glass by 0.6 to 1.2 V, depending on the layer, so only the mean of many is a prediction. A state's shares are as our DFT code divides it among the atoms, and another division would give other shares.", "caution": "Some of these results are doubtful; see the notes after them.", "zero_of_the_shifts": "The blank only adds HfO₂ to HfO₂, which should shift nothing, yet its vacuum step lies 0.26 ± 0.05 V from that of the stack with no layer, for an unknown cause. So the zero of these shifts is unsure by about that much, and those from the blank were mostly more negative than the measured ones.", "threshold_shift_of_all_cells_V": {"mean": -0.321, "standard_error": 0.068, "cells": 128, "mean_from_the_stack_with_no_layer": -0.056}, "r2SCAN": {"vacuum_step_hafnia_less_silica_eV": -1.282, "slab_gap_eV": 3.936, "highest_filled_state_shares": {"Si": 0.0, "O": 0.94, "Hf": 0.05, "Dy": 0.0, "Y": 0.01}, "lowest_empty_state_shares": {"Si": 0.0, "O": 0.42, "Hf": 0.58, "Dy": 0.0, "Y": 0.0}, "threshold_shift_V": -0.344, "largest_force_left_eV_per_angstrom": 0.23, "dopants": {"Dy": {"effective_coordination_number": 5.4, "oxygen_bond_angstrom": 2.265, "share_of_its_oxygens_on_Si": 0.52, "share_of_its_oxygens_on_Hf": 0.48}, "Y": {"effective_coordination_number": 5.86, "oxygen_bond_angstrom": 2.269, "share_of_its_oxygens_on_Si": 0.33, "share_of_its_oxygens_on_Hf": 0.75}}, "Si_O_Si_bridges": 41, "oxygens_on_one_Si": 14, "O_O_bonds": 0}, "structure_from_the_learned_potentials": {"cell_angstrom": [10.5, 10.5, 29.0], "elements": "Si Si O O Si O O Si O Si Si Si O O O O Si Si O O O O Si O O O O O Si O Si O O O O O Si O Si O Si O O O O O O O O O Si O Si Si Si Si O Si O O O O O Si Si O O O O O O Si O O O O O O Hf O O O O O Hf O O Hf O Hf O O Hf O O O Hf Hf O Hf Hf O O Hf O O O O Hf Hf O Hf Hf Hf O O O O Hf O O O O O O O Hf O Hf Hf O O Hf O O O O Hf Hf Hf O Hf O O O Dy Y O Dy O O O Dy O O O Dy O O Dy Dy O Y O", "tags": "10011110111001011101001010100101101010011100011111101000111000010011101011221221211222222111112112122221121222212121111222111111212221212121112211111111111111111111", "positions_angstrom": [[5.253, 3.952, 11.033], [10.06, 7.42, 6.345], [2.42, 7.739, 7.484], [3.506, 8.14, 9.895], [7.256, 1.763, 14.191], [1.898, 4.374, 13.421], [9.191, 4.976, 10.175], [6.4, 3.985, 6.892], [4.852, 10.185, 10.179], [2.132, 0.384, 12.167], [8.187, 1.622, 11.298], [7.18, 6.887, 6.039], [9.618, 8.591, 7.397], [3.099, 0.049, 15.313], [2.889, 2.609, 8.408], [0.407, 9.427, 9.743], [1.112, 2.965, 13.12], [7.859, 4.19, 9.66], [6.654, 5.325, 5.949], [1.13, 5.541, 11.127], [2.307, 5.9, 5.688], [6.117, 7.909, 5.308], [4.224, 8.994, 11.099], [0.992, 3.598, 6.882], [4.076, 4.434, 10.028], [8.722, 7.001, 5.479], [9.109, 8.762, 11.791], [6.251, 1.048, 8.456], [8.091, 9.01, 7.762], [5.325, 8.13, 11.925], [3.432, 8.661, 8.334], [2.005, 0.763, 10.59], [8.685, 1.512, 14.94], [0.709, 1.144, 8.329], [6.615, 4.702, 10.52], [4.889, 4.062, 7.461], [0.114, 4.355, 10.664], [2.571, 5.163, 8.162], [4.986, 8.916, 5.933], [2.858, 9.091, 17.484], [1.484, 0.059, 9.242], [9.482, 0.696, 11.044], [0.806, 8.001, 5.441], [0.138, 6.085, 7.106], [6.625, 2.439, 6.311], [5.316, 2.34, 10.653], [8.146, 2.639, 10.055], [7.732, 2.298, 12.696], [6.256, 2.664, 15.101], [0.641, 3.496, 9.438], [1.678, 5.823, 12.631], [2.778, 10.134, 8.327], [9.456, 9.648, 10.464], [1.266, 2.675, 8.217], [3.678, 4.028, 8.528], [6.469, 0.862, 6.831], [3.023, 6.596, 12.984], [2.97, 9.049, 15.828], [0.042, 3.302, 11.933], [7.447, 4.266, 8.091], [7.717, 10.283, 6.775], [4.834, 8.659, 7.54], [3.55, 8.438, 5.247], [5.808, 0.941, 10.015], [1.484, 5.181, 6.936], [7.299, 7.582, 7.525], [2.327, 1.89, 12.83], [8.252, 9.398, 9.344], [7.002, 0.487, 11.064], [5.354, 0.035, 5.906], [0.891, 10.225, 12.888], [2.321, 7.546, 5.869], [9.058, 4.17, 18.153], [7.614, 6.672, 17.448], [3.454, 4.31, 23.702], [5.9, 7.804, 23.75], [4.066, 7.869, 15.408], [6.219, 6.052, 21.938], [7.336, 0.804, 22.218], [10.303, 6.379, 16.416], [3.498, 6.049, 21.742], [0.526, 1.476, 16.982], [9.196, 8.678, 15.519], [8.753, 9.552, 21.741], [7.337, 4.303, 22.224], [8.707, 7.804, 23.698], [3.453, 0.805, 23.693], [2.088, 7.801, 22.219], [5.895, 0.8, 23.743], [9.608, 2.921, 16.11], [4.708, 0.272, 19.552], [2.179, 6.168, 17.894], [9.522, 10.102, 19.851], [8.685, 4.475, 15.262], [8.701, 0.806, 23.694], [2.305, 7.721, 20.143], [8.331, 6.354, 15.57], [10.001, 6.052, 23.327], [0.91, 4.046, 16.531], [2.088, 4.303, 22.224], [4.753, 9.55, 23.321], [6.218, 2.554, 21.935], [0.973, 9.553, 21.94], [5.417, 3.99, 16.489], [1.007, 3.724, 19.466], [5.898, 4.299, 23.753], [10.012, 6.736, 19.09], [8.747, 2.557, 21.741], [4.75, 6.05, 23.329], [2.085, 0.804, 22.222], [3.498, 2.56, 21.743], [8.159, 6.151, 19.348], [7.339, 7.802, 22.223], [4.186, 2.382, 19.546], [0.969, 6.051, 21.932], [0.834, 9.798, 19.082], [4.716, 8.042, 19.221], [7.437, 0.622, 20.028], [1.107, 1.862, 18.838], [8.705, 4.31, 23.699], [3.501, 9.55, 21.737], [0.968, 2.552, 21.932], [3.545, 4.243, 19.926], [7.381, 7.884, 20.088], [3.032, 2.151, 17.961], [2.374, 0.939, 20.148], [2.979, 9.484, 19.458], [6.26, 9.448, 17.392], [10.0, 9.551, 23.328], [0.43, 5.106, 18.209], [0.65, 7.8, 23.749], [0.644, 0.804, 23.751], [4.75, 2.552, 23.328], [9.754, 1.523, 19.59], [0.648, 4.3, 23.75], [8.86, 9.438, 18.184], [3.457, 7.803, 23.692], [6.228, 9.512, 19.345], [9.999, 2.553, 23.326], [3.581, 6.14, 19.413], [3.34, 9.776, 12.214], [7.916, 2.627, 19.139], [6.224, 9.551, 21.93], [8.747, 6.054, 21.741], [3.64, 4.012, 15.759], [2.384, 2.046, 15.791], [7.968, 10.358, 16.329], [1.53, 8.314, 15.462], [1.874, 5.797, 15.52], [5.058, 4.434, 12.524], [0.51, 2.501, 14.516], [4.924, 5.532, 17.987], [5.145, 6.323, 13.509], [5.854, 2.838, 18.429], [0.518, 6.471, 13.574], [7.423, 4.403, 20.108], [7.115, 9.061, 12.729], [6.79, 0.175, 14.142], [7.311, 7.308, 13.998], [0.019, 8.568, 13.751], [0.213, 8.339, 17.354], [6.06, 5.646, 15.546], [5.468, 7.374, 17.018], [8.226, 1.87, 17.349]]}, "structure_after_r2SCAN": {"cell_angstrom": [10.5, 10.5, 29.0], "elements": "Si Si O O Si O O Si O Si Si Si O O O O Si Si O O O O Si O O O O O Si O Si O O O O O Si O Si O Si O O O O O O O O O Si O Si Si Si Si O Si O O O O O Si Si O O O O O O Si O O O O O O Hf O O O O O Hf O O Hf O Hf O O Hf O O O Hf Hf O Hf Hf O O Hf O O O O Hf Hf O Hf Hf Hf O O O O Hf O O O O O O O Hf O Hf Hf O O Hf O O O O Hf Hf Hf O Hf O O O Dy Y O Dy O O O Dy O O O Dy O O Dy Dy O Y O", "tags": "10011110111001011101001010100101101010011100011111101000111000010011101011221221211222222111112112122221121222212121111222111111212221212121112211111111111111111111", "positions_angstrom": [[5.228, 3.893, 11.036], [10.06, 7.42, 6.345], [2.42, 7.739, 7.484], [3.499, 8.111, 9.874], [7.376, 1.729, 14.074], [2.086, 4.406, 13.189], [9.148, 4.968, 10.189], [6.4, 3.985, 6.892], [4.844, 10.151, 10.14], [2.167, 0.363, 12.149], [8.214, 1.588, 11.214], [7.18, 6.887, 6.039], [9.618, 8.591, 7.397], [3.121, -0.082, 15.073], [2.889, 2.609, 8.408], [0.448, 9.398, 9.701], [1.24, 3.013, 13.026], [7.841, 4.16, 9.656], [6.654, 5.325, 5.949], [1.107, 5.572, 10.974], [2.307, 5.9, 5.688], [6.117, 7.909, 5.308], [4.229, 8.955, 11.067], [0.992, 3.598, 6.882], [4.066, 4.411, 10.032], [8.722, 7.001, 5.479], [9.197, 8.696, 11.716], [6.251, 1.048, 8.456], [8.091, 9.01, 7.762], [5.396, 8.127, 11.828], [3.432, 8.661, 8.334], [2.016, 0.762, 10.581], [8.821, 1.464, 14.794], [0.709, 1.144, 8.329], [6.595, 4.64, 10.53], [4.889, 4.062, 7.461], [0.094, 4.366, 10.62], [2.571, 5.163, 8.162], [4.986, 8.916, 5.933], [3.264, 8.899, 17.207], [1.494, 0.065, 9.23], [9.506, 0.659, 10.99], [0.806, 8.001, 5.441], [0.138, 6.085, 7.106], [6.625, 2.439, 6.311], [5.289, 2.293, 10.647], [8.166, 2.602, 9.975], [7.8, 2.31, 12.595], [6.349, 2.575, 14.989], [0.584, 3.492, 9.398], [1.784, 5.855, 12.421], [2.778, 10.134, 8.327], [9.503, 9.616, 10.411], [1.266, 2.675, 8.217], [3.678, 4.028, 8.528], [6.469, 0.862, 6.831], [3.107, 6.698, 12.548], [3.033, 8.913, 15.584], [0.106, 3.318, 11.896], [7.447, 4.266, 8.091], [7.717, 10.283, 6.775], [4.834, 8.659, 7.54], [3.55, 8.438, 5.247], [5.797, 0.91, 10.004], [1.484, 5.181, 6.936], [7.299, 7.582, 7.525], [2.397, 1.862, 12.814], [8.262, 9.384, 9.338], [7.015, 0.465, 11.022], [5.354, 0.035, 5.906], [0.906, 10.223, 12.85], [2.321, 7.546, 5.869], [9.324, 3.935, 18.152], [7.639, 6.549, 17.221], [3.306, 4.137, 23.375], [5.751, 7.631, 23.422], [4.104, 7.747, 15.039], [6.071, 5.88, 21.61], [7.188, 0.632, 21.89], [10.316, 6.159, 16.238], [3.35, 5.876, 21.414], [0.656, 1.382, 16.891], [9.185, 8.603, 15.317], [8.605, 9.379, 21.413], [7.188, 4.131, 21.896], [8.559, 7.632, 23.371], [3.305, 0.632, 23.365], [1.94, 7.629, 21.892], [5.746, 0.627, 23.415], [9.71, 2.825, 16.066], [4.669, 0.106, 19.337], [2.288, 6.048, 17.637], [9.7, 9.927, 19.622], [8.678, 4.3, 15.202], [8.553, 0.634, 23.367], [2.303, 7.516, 19.853], [8.281, 6.178, 15.351], [9.853, 5.879, 22.999], [1.032, 3.87, 16.671], [1.94, 4.131, 21.896], [4.604, 9.377, 22.994], [6.07, 2.382, 21.608], [0.825, 9.38, 21.612], [5.45, 3.921, 16.293], [1.39, 3.949, 19.575], [5.75, 4.126, 23.426], [9.956, 6.683, 18.89], [8.598, 2.385, 21.414], [4.602, 5.878, 23.002], [1.936, 0.631, 21.895], [3.349, 2.387, 21.416], [8.119, 6.003, 19.125], [7.191, 7.629, 21.896], [4.415, 2.26, 19.313], [0.82, 5.879, 21.605], [0.866, 9.361, 18.738], [4.762, 7.854, 19.05], [7.392, 0.529, 19.764], [1.209, 2.067, 18.682], [8.557, 4.137, 23.372], [3.352, 9.377, 21.41], [0.819, 2.38, 21.605], [4.126, 4.132, 19.717], [7.299, 7.691, 19.803], [3.122, 2.138, 17.831], [2.154, 0.712, 19.814], [2.953, 9.295, 19.168], [6.271, 9.342, 17.163], [9.852, 9.379, 23.001], [0.547, 5.126, 18.19], [0.501, 7.627, 23.422], [0.496, 0.631, 23.424], [4.602, 2.38, 23.001], [9.914, 1.347, 19.404], [0.5, 4.127, 23.422], [8.823, 9.359, 18.025], [3.309, 7.63, 23.364], [6.231, 9.386, 19.111], [9.85, 2.38, 22.999], [3.688, 5.987, 19.2], [3.367, 9.753, 12.185], [8.019, 2.45, 19.001], [6.076, 9.378, 21.602], [8.599, 5.882, 21.414], [3.661, 3.899, 15.583], [2.476, 1.902, 15.664], [7.972, 10.299, 16.153], [1.557, 8.204, 15.37], [1.861, 5.568, 15.412], [5.024, 4.35, 12.528], [0.657, 2.675, 14.47], [5.001, 5.455, 17.697], [5.147, 6.337, 13.32], [5.991, 2.661, 18.116], [0.648, 6.411, 13.454], [7.352, 4.24, 19.799], [7.196, 9.009, 12.616], [6.903, 0.137, 14.016], [7.37, 7.195, 13.767], [0.082, 8.487, 13.624], [0.028, 8.159, 17.086], [6.111, 5.578, 15.307], [5.41, 7.34, 16.773], [8.36, 1.722, 17.209]]}, "notes_on_the_results": {"known_limit": "Where our DFT code holds a lanthanide's 4f shell in the core, it uses pslibrary's PAW files with an added f projector. That projector was set by agreement with VASP, so a repeat in VASP isn't wholly independent. "}, "run_times": ["melt and quench of 2 cells with the learned potential PET-MAD, 64 runs (164 atoms): 2,912 to 4,964 s each on 4 vCPUs (AMD EPYC, Intel Xeon).", "r²SCAN relaxation in our DFT code, 128 runs (164 atoms): 131 to 1,145 s each on 16 vCPUs (AMD EPYC, Intel Xeon).", "HSE06 single point in our DFT code, 4 runs (164 atoms): 548 to 1,209 s each on 16 vCPUs (AMD EPYC, Intel Xeon)."]}